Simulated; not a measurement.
{"formula": "Li2TiO3", "space_group": "C2/c", "property": "Bader charges", "method": {"name": "r²SCAN, with Bader's analysis of the density", "program": "our DFT code", "known_error": "In our tests on over 100 crystals, our DFT code's and VASP's mean charges of an element differed by 0.01 e in the median, and by about 0.3 e at most, in perchlorates, where our DFT code's match a calculation with all the electrons."}, "notes": ["A Bader charge is not an oxidation state: in a salt it's usually smaller, and in an alloy it also counts how the atoms share the space.", "Our own script averages the atoms' charges, and gives any maximum of the density on a bond between two like atoms of a non-metal or metalloid to those atoms.", "The remaining notes are on the crystal's structure and ground state.", "In a wide-gap oxide of Ti, V, Nb, Ta, Mo or W, the gap in r²SCAN is typically 0 to 15% below the measured edge of absorption, by our tests."], "values": {"mean_charges_e": {"Li": 0.9, "Ti": 2.3, "O": -1.37}, "mean_basin_volumes_Å3": {"Li": 2.9, "Ti": 6.7, "O": 13.4}}, "structure": {"cell": {"a": 5.047, "b": 8.761, "c": 9.694, "beta": 100.23}, "sites": [["Li", "4c", 0.25, 0.25, 0], ["Li", "4e", 0, 0.5842, 0.25], ["Li", "8f", 0.2396, 0.4203, 0.4995], ["Ti", "4e", 0, 0.2494, 0.25], ["Ti", "4e", 0, 0.9172, 0.25], ["O", "8f", 0.1057, 0.0842, 0.1365], ["O", "8f", 0.1389, 0.406, 0.1341], ["O", "8f", 0.1401, 0.2371, 0.6364]], "relaxed_in": "r²SCAN", "starting_structure": "a measured one from the Crystallography Open Database"}, "ground_state": {"method": "r²SCAN", "program": "our DFT code", "energy_above_hull_meV_per_atom": 0, "magnetic_order": "none"}, "run_times": {"this_property": ["Our DFT code, r²SCAN single point with Bader charges (24 atoms, 245 k-points): 11 s on 16 vCPUs (AMD EPYC)."]}}